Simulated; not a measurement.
{"formula": "Zn3BeO4", "space_group": "Pmn2_1", "property": "large polarons", "method": {"name": "r²SCAN, by Fröhlich's model and Feynman's solution of it, from the band masses, the Born charges and the vibrations at Γ", "program": "dft", "known_error": "In our tests on six simple semiconductors and halides, the electrons' coupling lay within 20% of the value that follows from measurements in five (listed by Devreese, arXiv:cond-mat/0004497) and was half of it in CuCl (whose measured phonon we took from memory), and holes, edges of d or f bands and compounds of Pb, Bi or Po weren't tested."}, "notes": ["Masses are in electron masses, at the polar phonons' energy from each band edge, and α is the Fröhlich coupling. The model leaves out short-range forces, which can trap a carrier whatever its α.", "The remaining notes are on the crystal's structure and ground state.", "The gap of an oxide of Zn, Cd, In or tetravalent Sn in r²SCAN is often half the real one."], "caution": "The crystal's structure or ground state is in some doubt; see the notes after the results.", "values": {"electron_frohlich_coupling": 1.06, "electron_polaron_binding_meV": 84, "electron_polaron_mass_m_e": 0.37, "hole_frohlich_coupling": 2.68, "hole_polaron_binding_meV": 216, "hole_polaron_mass_m_e": 3.7, "mean_longitudinal_polar_phonon_meV": 77}, "structure": {"cell": {"a": 6.163, "b": 5.35, "c": 5.011}, "sites": [["Zn", "2a", 0, 0.1536, 0], ["Zn", "4b", 0.2476, 0.3283, 0.4979], ["Be", "2a", 0, 0.8273, 0.4966], ["O", "2a", 0, 0.1199, 0.6066], ["O", "2a", 0, 0.8229, 0.1689], ["O", "4b", 0.2231, 0.6817, 0.6047]], "relaxed_in": "r²SCAN", "starting_structure": "a calculated one from the Alexandria database"}, "ground_state": {"method": "r²SCAN", "program": "dft", "energy_above_hull_meV_per_atom": 23, "magnetic_order": "none"}, "notes_on_the_results": {"notes": ["ε∞ is 3.83 and ε₀ is 8.61, and 1/ε∞ − 1/ε₀, as a mean over directions, is 0.145. The longitudinal polar modes that screen most lie between 53 and 100 meV.", "Electrons, at Γ: the conductivity mass is 0.31, and α uses ⟨√m⟩² = 0.30. Summed over the polar modes, α is 1.06, and with a mean phonon of 77 meV the length √(ħ/2mω) is 12.8 Å. The polaron is bound by 83.6 meV, and its mass is 0.37.", "Holes, at Γ: the conductivity mass is 2.0, and α uses ⟨√m⟩² = 1.9. Summed over the polar modes, α is 2.68, and with a mean phonon of 77 meV the length √(ħ/2mω) is 5.1 Å. The polaron is bound by 216 meV, and its mass is 3.7. With the band's anisotropy, the coupling adds to the polaron's mass, to first order, as α = 3.02 would in a round band. By direction and band, the masses run from about 0.58 to 3.1 or more, so one mass stands for them only roughly. So heavy a carrier, with so short a length, may really be a small polaron, which this model doesn't describe. The band is no ellipsoid, and by a rough estimate its warping could change the polaron's mass by a tenth to a fifth.", "Each band within 0.12 eV of an edge is calculated out to 0.4 Å⁻¹ from it, and interpolated smoothly between the calculated directions. The conductivity mass is from the carriers' mean squared speed in those bands, by Boltzmann's weights. Their kT is set to two fifths of the phonons' energy, so that a parabolic band's current would be carried at that energy.", "For the coupling and the range of masses, a band is taken as a parabola in each direction, which understates α and the polaron's mass where it flattens further out. Where it doesn't reach the phonons' energy, the parabola is fitted where it comes nearest to that, and is rough. In the coupling, a split-off band counts by its Boltzmann factor at 300 K, or is left out if it's over 0.04 eV away and flat in some direction. A polaron's mass is the conductivity mass times the factor that Feynman's whole solution gives for the ellipsoid that best fits its band.", "The remaining notes are on the crystal's structure and ground state.", "Learned potentials relaxed some other structures of this formula and put them higher, and DFT didn't calculate them, so one may still be lower."]}, "run_times": {"this_property": ["r²SCAN DFPT Γ-point phonons, permittivity and Born charges with their ground state (16 atoms, 96 k-points, further k-points of its own for the field's response): 62 s on 16 vCPUs (AMD EPYC).", "r²SCAN single point with band energies (16 atoms, 72 k-points, bands at 56 k-points): 22 s on 4 vCPUs (AMD EPYC).", "Together these used 18 vCPU-minutes."]}}